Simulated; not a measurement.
{"formula": "SrAg2CoF8", "space_group": "P1", "property": "surface energy and band edges", "of": {"face": "(1 0 0)", "terminations": ["F, with Ag at 0.33 Å, F at 0.63 Å and F at 1.18 Å beneath it as cut", "F, with Ag at 0.47 Å beneath it as cut"]}, "method": {"name": "r²SCAN+U (U = 2.3 eV on Co) on a slab", "program": "dft"}, "notes": ["The slab's two sides differ, so its energy and stress are their means, and any pair of numbers is in the order of the terminations.", "The slab is bare and stoichiometric. A learned potential (PET-OMat) chose its cut and starting positions, from which r²SCAN+U relaxed it, with its middle held.", "The remaining notes are on the crystal's structure and ground state.", "r²SCAN+U can choose the wrong magnetic order, or give one to a crystal that really has none.", "With a U, an order of the d orbitals can distort a crystal far more than it really does."], "caution": "Some of these results are doubtful; see the notes after them.", "structure": {"cell": {"a": 5.409, "b": 5.443, "c": 6.482, "alpha": 110.43, "beta": 110.88, "gamma": 91.14}, "sites": [["Ag", "1a", 0, 0, 0], ["Ag", "1a", 0.2626, 0.7435, 0.5004], ["Sr", "1a", 0.5298, 0.4799, 0.0011], ["Co", "1a", 0.7592, 0.2446, 0.5005], ["F", "1a", 0.0933, 0.2242, 0.7144], ["F", "1a", 0.1961, 0.6767, 0.1563], ["F", "1a", 0.3221, 0.8098, 0.8432], ["F", "1a", 0.4332, 0.2735, 0.2784], ["F", "1a", 0.5972, 0.0835, 0.6664], ["F", "1a", 0.7229, 0.5708, 0.719], ["F", "1a", 0.7857, 0.9123, 0.2866], ["F", "1a", 0.9239, 0.4122, 0.3414]], "relaxed_in": "r²SCAN+U (U = 2.3 eV on Co)", "starting_structure": "a calculated one from the Alexandria database", "slab": {"atoms": 120, "thickness_A": 24.9, "surface_cell": {"a": 6.48, "b": 10.55, "gamma": 104.7}}}, "values": {"mean_surface_energy_J_per_m2": null, "ionisation_energy_eV": null, "electron_affinity_eV": null}, "ground_state": {"method": "r²SCAN+U", "program": "dft", "energy_above_hull_meV_per_atom": 26, "magnetic_order": "antiferromagnetic", "kind_of_order_is_decided_in_this_method": false}, "notes_on_the_results": {"notes": ["The slab, or the cell that it's set against, may not have kept the crystal's state of spins and orbitals, since the slab has under a quarter of that cell's gap. So its figures are unreliable, and none is given as a value.", "The cut breaks 12.1 Ag–F (2.21 to 2.44 Å) and 3.0 Sr–F (2.43 Å) bonds per nm², besides 6.0 Ag–F (2.80 to 2.84 Å) contacts, for the two new faces together.", "In the slab's middle, the orbitals that have a U started from the crystal's own filling. Near its faces they went on from a thinner slab's, which had started from that too. The free atoms were slightly shaken. Some or all of the outer Co ions ended in another filling than the crystal's. The outer ions' other fillings weren't searched, and one may lie lower.", "The remaining notes are on the crystal's structure and ground state.", "The crystal's structure is within 0.1 Å of space group C2.", "The crystal's relaxation began in space group I-4 with 12 atoms in the primitive cell, and didn't keep that symmetry.", "The magnetic order is undecided, since the states that were compared may fill their orbitals differently.", "Against the structure on which the magnetic orders were first compared, the lowest one's relaxation strains the crystal by up to 5.5% and shifts atoms by up to 1.09 Å.", "The crystal has moments on Ag, which has no U, and in our tests on such compounds the gap in r²SCAN+U was typically a third of HSE06's."], "on_the_method": {"known_error": "None applies, since it gives no value."}}, "run_times": {"this_property": ["The learned potential PET-OMat, first guess at the structure, which DFT may not use (24 atoms): 5 s on 4 vCPUs (AMD EPYC).", "The learned potential PET-OMat, screening and relaxations of candidate slabs, 3 runs (at most 96 atoms): from 2.5 min (1 face) to 6.4 min (13 faces) on 16 vCPUs, summing to 12 min.", "r²SCAN+U single point, 21 runs (spin-polarised): from 46 s (24 atoms, 105 k-points) to 52 min (144 atoms, 10 k-points, cell with vacuum) on 16 vCPUs, summing to 4.2 h.", "r²SCAN+U single point, 4 runs (spin-polarised, cell with vacuum): from 16 min (120 atoms, 54 k-points) to 62 min (144 atoms, 36 k-points) on 32 vCPUs (Intel Xeon), summing to 2.4 h.", "r²SCAN+U relaxation in a fixed cell, 15 runs (spin-polarised): from 2.6 min (24 atoms, 110 k-points, 6 steps) to 38 min (144 atoms, 8 k-points, cell with vacuum, 9 steps) on 16 vCPUs (Intel Xeon), summing to 3.6 h.", "r²SCAN+U relaxation in a fixed cell, 2 runs (spin-polarised, cell with vacuum): 26 min (120 atoms, 24 k-points, 8 steps) and 68 min (144 atoms, 18 k-points, 17 steps) on 32 vCPUs (Intel Xeon).", "r²SCAN+U single point with band energies, 4 runs (spin-polarised): from 13 s (24 atoms, 24 k-points, bands at 1 k-point) to 24 min (144 atoms, 10 k-points, bands at 17 k-points, cell with vacuum) on 16 vCPUs (Intel Xeon), summing to 45 min.", "r²SCAN+U single point with band energies, 2 runs (bands at 17 k-points, spin-polarised, cell with vacuum): 21 min (120 atoms, 54 k-points) and 25 min (144 atoms, 36 k-points) on 32 vCPUs (Intel Xeon).", "HSE06 single point with band energies (24 atoms, 24 k-points, bands at 1 k-point, spin-polarised): 1.8 min on 16 vCPUs (Intel Xeon).", "HSE06 single point, with its SCF unconverged (48 atoms, 16 k-points, spin-polarised, cell with vacuum): 23 min on 16 vCPUs (Intel Xeon).", "HSE06 single point, with its SCF unconverged (72 atoms, 8 k-points, spin-polarised, cell with vacuum): 34 min on 32 vCPUs (Intel Xeon).", "HSE06 single point, unfinished (48 atoms, 16 k-points, spin-polarised, cell with vacuum): 20 h on 16 vCPUs (Intel Xeon).", "HSE06 single point, unfinished (72 atoms, 8 k-points, spin-polarised, cell with vacuum): 7.5 h on 32 vCPUs (Intel Xeon).", "r²SCAN+U single point, out of memory (144 atoms, 48 k-points, spin-polarised, cell with vacuum): 77 s on 32 vCPUs (Intel Xeon).", "Together these used 878 vCPU-hours.", "These runs were for 5 cuts of its faces together."]}}